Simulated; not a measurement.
{"formula": "Sm(OH)2Cl", "space_group": "Pnma", "property": "Bader charges", "method": {"name": "r²SCAN, with Bader's analysis of the density", "program": "our DFT code", "known_error": "In our tests on ten compounds of lanthanides with 4f in the core, our DFT code's charge on the lanthanide was 0.03 to 0.08 e higher than VASP's, and no other element's differed by more."}, "notes": ["A Bader charge is not an oxidation state: in a salt it's usually smaller, and in an alloy it also counts how the atoms share the space.", "Our own script averages the atoms' charges, and gives any maximum of the density on a bond between two like atoms of a non-metal or metalloid to those atoms.", "The remaining notes are on the crystal's structure and ground state.", "Sm is calculated as trivalent, with its 4f electrons held in the core, so their moment and levels are left out. Its PAW file is pslibrary's, regenerated with an added f projector that was set by agreement with VASP.", "Sm's empty 4f level may really lie below the conduction band, and narrow the gap.", "The gap in r²SCAN is usually too narrow, unless a real 4f level lies inside it."], "structure": {"cell": {"a": 12.663, "b": 3.752, "c": 6.263}, "sites": [["Sm", "4c", 0.0609, 0.25, 0.2483], ["O", "4c", 0.0444, 0.25, 0.6332], ["O", "4c", 0.4184, 0.25, 0.5003], ["H", "4c", 0.1136, 0.25, 0.6988], ["H", "4c", 0.3475, 0.25, 0.4432], ["Cl", "4c", 0.2809, 0.25, 0.9092]], "relaxed_in": "r²SCAN", "starting_structure": "a measured one from the Crystallography Open Database"}, "values": {"mean_charges_e": {"Sm": 2.26, "O": -1.33, "H": 0.58, "Cl": -0.78}, "mean_basin_volumes_Å3": {"Sm": 15.3, "O": 13.5, "H": 2.2, "Cl": 27.6}}, "ground_state": {"method": "r²SCAN", "program": "our DFT code", "energy_above_hull_meV_per_atom": 0, "magnetic_order_without_4f_moments": "none"}, "run_times": {"this_property": ["Our DFT code, r²SCAN single point with Bader charges (24 atoms, 150 k-points): 13 s on 16 vCPUs (AMD EPYC)."]}}